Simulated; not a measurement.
{"formula": "Bi2O2(TeO3)", "space_group": "Aem2", "property": "Pockels effect", "method": {"name": "r²SCAN perturbation theory for χ⁽²⁾, the Raman tensors and the Born charges, and r²SCAN+rVV10 finite displacements for the vibrations at Γ, in a clamped cell at 0 K and at low optical frequency", "program": "The DFT code, with our own scripts for combining those by Veithen, Gonze and Ghosez's formula", "known_error": "In our tests on ten bulk crystals with gaps over 1.5 eV in r²SCAN, a main entry was typically 16% from the measured one and 0.6 to 1.3 times it, but three or four times off against films of AlN and GaN, and other entries were rougher."}, "notes": ["r is in Voigt's notation, with x, y and z along a, b and c. Symmetry gives the entries that aren't listed, and all change sign in the inverted crystal.", "Each largest value is over all polarisations of the light and directions of the field. The field's sense, which isn't given, is the one that makes r positive, and its parts' signs follow that.", "A field E changes the refractive index n by −n³rE/2.", "Where a cation has a lone pair, as Pb, Bi and Sn can, r²SCAN can greatly overstate the polar distortion, as it did in PbTiO₃ and Sn₂P₂S₆.", "The tests that give the known error had no compound of Bi.", "The values leave out spin–orbit coupling.", "The remaining notes are on the crystal's structure and ground state.", "Without spin–orbit coupling, a wide gap in r²SCAN+rVV10 of an oxide of Bi is typically within about 10% of the measured edge of absorption."], "caution": "Some of these results are doubtful; see the notes after them.", "structure": {"cell": {"a": 11.541, "b": 16.442, "c": 5.497}, "sites": [["Bi", "4c", 0.1208, 0.25, 0], ["Bi", "4c", 0.3763, 0.25, 0.4821], ["Bi", "8d", 0.1088, 0.085, 0.4682], ["Te", "8d", 0.3685, 0.0797, 0.9602], ["O", "4a", 0, 0, 0.2671], ["O", "4c", 0.2095, 0.25, 0.3492], ["O", "8d", 0.0186, 0.1606, 0.1884], ["O", "8d", 0.2349, 0.0454, 0.1214], ["O", "8d", 0.2965, 0.1593, 0.7682], ["O", "8d", 0.4336, 0.1449, 0.2061]], "relaxed_in": "r²SCAN+rVV10", "starting_structure": "a measured one from the Crystallography Open Database"}, "values": {"largest_r_pm_per_V": 2.91, "largest_n3r_pm_per_V": 32.7, "largest_n3r_over_the_permittivity_along_the_field_pm_per_V": 1.36, "of_the_largest_r": {"light_polarised": "along a", "field": "along c", "electrons_part_pm_per_V": 0.53, "ions_part_pm_per_V": 2.38, "clamped_permittivity_along_the_field": 26.4, "vibrations_that_give_most": [{"frequency_cm-1": 101, "part_pm_per_V": 2.71, "kinetic_energy": "67% on Bi, 17% on Te and 16% on O"}, {"frequency_cm-1": 112, "part_pm_per_V": -2.45, "kinetic_energy": "72% on Bi, 15% on Te and 13% on O"}, {"frequency_cm-1": 55, "part_pm_per_V": 1.34, "kinetic_energy": "60% on Bi, 21% on Te and 19% on O"}]}, "of_the_largest_n3r_over_the_permittivity": {"light_polarised": "at θ = 58° from z and φ = 0° from x", "field": "at θ = 59° from z and φ = 0° from x", "refractive_index": 2.257, "r_pm_per_V": 2.3, "electrons_part_pm_per_V": 0.46, "ions_part_pm_per_V": 1.84, "clamped_permittivity_along_the_field": 19.4, "vibrations_that_give_most": [{"frequency_cm-1": 101, "part_pm_per_V": 1.13, "kinetic_energy": "67% on Bi, 17% on Te and 16% on O"}, {"frequency_cm-1": 112, "part_pm_per_V": -1.06, "kinetic_energy": "72% on Bi, 15% on Te and 13% on O"}]}, "r_pm_per_V": {"r13": 2.91, "r42": 2.15, "r51": 1.66, "r33": -0.36, "r23": 0.31}, "electrons_parts_pm_per_V": {"r13": 0.53, "r42": -0.53, "r51": 0.5, "r33": -0.89, "r23": -0.55}, "ions_parts_pm_per_V": {"r13": 2.38, "r42": 2.68, "r51": 1.15, "r33": 0.53, "r23": 0.86}, "refractive_indices_for_light_polarised": {"along a": 2.24, "along b": 2.266, "along c": 2.305}}, "measured": ["Measured: refractive index 2.46 (smirnite, at 589 nm, greatest principal value).", "Measured: refractive index 2.36 (smirnite, at 589 nm, middle principal value)."], "ground_state": {"method": "r²SCAN+rVV10", "program": "dft", "energy_above_hull_meV_per_atom": 0, "magnetic_order": "none"}, "notes_on_the_results": {"notes": ["The electrons' response keeps r²SCAN's own gap, which is about 2.6 eV on its k-mesh, though a mesh can miss the band edges. The cell is clamped, as above its acoustic resonances, so the part that a piezoelectric strain adds is left out.", "An error of 0.06 eV/Å² in the force constants could change the largest r by up to about 0.39 pm/V.", "The product n³r is largest for about the same light and field as r."]}, "run_times": {"this_property": ["r²SCAN DFPT Raman tensors and χ⁽²⁾ with their ground state (32 atoms, 50 k-points, 256-point k-mesh for the field's response in a reduced basis): 36 min on 32 vCPUs (AMD EPYC).", "r²SCAN+rVV10 finite-difference Γ-point phonons with their ground state (32 atoms, 45 k-points): 28 min on 16 vCPUs (AMD EPYC).", "r²SCAN DFPT permittivity and Born charges with their ground state (32 atoms, 45 k-points, 96-point k-mesh for the field's response in a reduced basis): 6.2 min on 16 vCPUs (AMD EPYC).", "Together these used 28 vCPU-hours."]}}